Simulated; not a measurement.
{"formula": "Hf2ZrTiN", "space_group": "P4/mmm", "property": "magnetic ground state among collinear orders", "method": {"name": "r²SCAN", "program": "dft", "known_error": "On metals with no moment on V to Ni or in an f shell in our tests, it told rightly whether a magnet has a net moment or is an antiferromagnet in 4 of 7, gave moments to 7 of 18 that have no magnetic order, and made weak magnets' moments several times too large. Its competing phases and elements may have used any of our builds. Put on one zero, their energies agreed within 0.13 meV per atom in nine of ten, but about one magnetic run in fifty ended in another state."}, "notes": ["The moments are spins alone, and a site's is that within a sphere whose radius is about 0.4 of its atom's shortest bond.", "The values with spin–orbit coupling rest on a further run, with no atom moved and the spins started along c. All the others leave it out.", "r²SCAN can give a metal moments that are too large, or that the real one lacks, and can choose the wrong order."], "caution": "Some of these results are doubtful; see the notes after them.", "values": {"magnetic_order": "antiferromagnetic", "kind_of_order_is_decided_in_this_method": true, "net_moment_μB_per_formula_unit": 0.0, "site_moments_μB": {"Ti": [0.98, -0.98]}, "with_spin_orbit": {"sizes_of_spin_moments_μB": {"Ti": 1.0}}, "without_it_on_the_same_k_points": {"sizes_of_spin_moments_μB": {"Ti": 1.01}}, "list_of_orders": [{"order": "the ground state's order (spins opposed in all of the Ti–Ti pairs at 4.42 Å and all at 4.55 Å)", "energy_meV_per_magnetic_atom": -16.8}, {"order": "spins opposed in half of the Ti–Ti pairs at 4.42 Å and none at 4.55 Å (0.6 μB on Ti)", "energy_meV_per_magnetic_atom": -6.6}, {"order": "spins opposed in all of the Ti–Ti pairs at 4.42 Å and none at 4.55 Å", "energy_meV_per_magnetic_atom": -5.7}, {"order": "parallel spins (0.7 μB on Ti)", "energy_meV_per_magnetic_atom": 0}]}, "structure": {"cell": {"a": 4.425, "c": 4.549}, "sites": [["Hf", "2e", 0, 0.5, 0.5], ["Zr", "1a", 0, 0, 0], ["Ti", "1c", 0.5, 0.5, 0], ["N", "1b", 0, 0, 0.5]], "relaxed_in": "r²SCAN", "starting_structure": "a calculated one from the Alexandria database"}, "ground_state": {"method": "r²SCAN", "program": "dft", "energy_above_hull_meV_per_atom": 95}, "notes_on_the_results": {"notes": ["By their coarse meshes of k-points, the list's energies can be several meV off.", "Spins are opposed in all of the Ti–Ti pairs at 4.43 Å and in all at 4.55 Å. The spins form alternating (111) layers, 2.6 Å apart.", "This is the lowest state found from eight collinear starts. The list's distances and energies, per Ti, are from rougher runs with fewer k-points, on the structure relaxed from parallel spins. With the two compared states relaxed and with the full k-points, this state lies 24 meV per Ti below parallel spins. The list leaves out further states, from +6.0 up."]}}